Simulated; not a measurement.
{"formula": "GeS2", "space_group": "P2_1/c", "property": "the band gap in LAK, TASK, mTASK or HLE17, semilocal stand-ins for a hybrid", "method": {"name": "a meta-GGA made for gaps, starting from the crystal as relaxed in r²SCAN+rVV10", "program": "VASP 6.6.1", "settings": {"functional": "LAK"}, "run_in": "LAK", "in_general": "Each meta-GGA is self-consistent on the ground state's structure and magnetic order, without spin–orbit coupling. Against measured gaps, our mean signed errors for s–p semiconductors and for insulators over 4.5 eV were: TASK +0.1 and −0.5 eV, mTASK +0.4 and +0.5, LAK −0.2 and −2.4, HLE17 −0.3 and −1.7, and r²SCAN −0.6 and −2.5. All were low for oxides with empty d shells, and TASK averaged −0.7 in oxides and fluorides. VASP gives the levels, and our own scripts find the band edges. Any check in GPAW calls Libxc through a wrapper of our own for LAK and HLE17, and makes some of its PAW files afresh."}, "values": {"band_gap_in_LAK_in_eV": 3.06, "excess_of_the_least_direct_gap_over_the_band_gap_in_LAK_in_eV": 0}, "structure": {"cell": {"a": 6.719, "b": 16.122, "c": 11.445, "beta": 90.79}, "sites": [["Ge", "4e", 0.1576, 0.1527, 0.279], ["Ge", "4e", 0.1734, 0.6925, 0.7761], ["Ge", "4e", 0.329, 0.1516, 0.7208], ["Ge", "4e", 0.3399, 0.5026, 0.7045], ["S", "4e", 0.0731, 0.1691, 0.5998], ["S", "4e", 0.1686, 0.6772, 0.2133], ["S", "4e", 0.1763, 0.6091, 0.622], ["S", "4e", 0.2213, 0.0364, 0.3779], ["S", "4e", 0.2727, 0.1129, 0.1053], ["S", "4e", 0.3293, 0.2442, 0.8633], ["S", "4e", 0.3332, 0.0257, 0.8006], ["S", "4e", 0.4202, 0.6677, 0.9019]], "relaxed_in": "r²SCAN+rVV10", "starting_structure": "a measured one from the Crystallography Open Database"}, "notes_on_the_results": {"notes": ["Band gap in LAK, by VASP, on the structure that r²SCAN+rVV10 gave: 3.06 eV, direct, at a point near k = (0, 0, 0.17). Here k is in the reciprocal axes of the conventional cell.", "Band gap in r²SCAN+rVV10 itself, by our DFT code in the ground state: 2.72 eV, direct, at a point near k = (0, 0, 0.11)."]}, "run_times": {"this_calculation": ["VASP, LAK ground state and band-edge search (48 atoms, 8 k-points): 80 min on 16 vCPUs (AMD EPYC)."]}}